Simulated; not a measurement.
{"formula": "Rb6Te2O9", "space_group": "C2/c", "property": "relaxed structure and formation energy", "method": {"name": "r²SCAN", "program": "dft", "known_error": "On oxides and halides in our tests, it missed measured formation enthalpies by 0.07 eV per atom and volumes by 1% on average. Its competing phases and elements may have used any of our builds. Put on one zero, their energies agreed within 0.13 meV per atom in nine of ten, but about one magnetic run in fifty ended in another state."}, "notes": ["A learned potential took the relaxation's first steps, and DFT finished it. No distortion of lower symmetry was looked for, except any that an order of spins or orbitals brings, so the crystal may be unstable against one.", "The values with spin–orbit coupling rest on a further run, with no atom moved. All the others leave it out.", "The hull is built from a list of measured and predicted phases of these elements, in the same method. Most of those were relaxed by a learned potential and then loosely by DFT, which in a few left the potential's cell as it was.", "A label such as Rb1 counts that element's sites, in the structure's order.", "The formation energy is relative to bcc Rb, trigonal Te and O₂ molecules.", "Our list of phases has no other structure of this formula, so none was compared.", "The gap in r²SCAN is typically 20 to 30% too narrow, by our tests."], "structure": {"cell": {"a": 12.056, "b": 12.694, "c": 11.035, "beta": 123.1}, "sites": [["Rb", "8f", 0.1275, 0.1502, 0.4752], ["Rb", "8f", 0.132, 0.3975, 0.0291], ["Rb", "8f", 0.2201, 0.3614, 0.7619], ["Te", "4e", 0, 0.3759, 0.25], ["Te", "4e", 0, 0.8965, 0.25], ["O", "4e", 0, 0.5247, 0.25], ["O", "8f", 0.0998, 0.3786, 0.4584], ["O", "8f", 0.1024, 0.0191, 0.7154], ["O", "8f", 0.1059, 0.1858, 0.9078], ["O", "8f", 0.132, 0.2926, 0.256]], "relaxed_in": "r²SCAN", "before_relaxation": {"source": "a calculated one from the Materials Project", "space_group": "C2/c", "cell": {"a": 12.058, "b": 12.673, "c": 11.027, "beta": 123.14}, "sites": [["Rb", "8f", 0.1271, 0.15, 0.4752], ["Rb", "8f", 0.132, 0.3973, 0.0294], ["Rb", "8f", 0.2206, 0.3619, 0.7626], ["Te", "4e", 0, 0.376, 0.25], ["Te", "4e", 0, 0.8958, 0.25], ["O", "4e", 0, 0.5251, 0.25], ["O", "8f", 0.1, 0.3789, 0.4584], ["O", "8f", 0.1019, 0.0197, 0.7144], ["O", "8f", 0.1066, 0.1866, 0.9081], ["O", "8f", 0.1317, 0.2923, 0.2559]]}}, "values": {"formation_energy_eV_per_atom": -1.559, "energy_above_hull_meV_per_atom": 0, "cohesive_energy_eV_per_atom": 3.59, "band_gap_eV": 1.56, "gap_is_direct": true, "least_direct_gap_eV": 1.56, "density_g_per_cm3": 4.28, "volume_Å3_per_atom": 20.8, "magnetic_order": "none", "formation_energy_with_spin_orbit_eV_per_atom": -1.552, "band_gap_with_spin_orbit_eV": 1.57, "least_direct_gap_with_spin_orbit_eV": 1.57, "dimensions_of_bonding": 3, "is_polar": false, "nearest_neighbours_Å": {"Te–O": 1.82, "Rb–O": 2.73}, "neighbours": {"Rb1": "9 O at 2.89 to 3.71 Å and 1 Rb at 3.70 Å [2 more O at 4.31 to 4.41 Å]", "Rb2": "7 O at 2.76 to 3.08 Å", "Rb3": "6 O at 2.73 to 3.45 Å [1 more O at 3.99 Å]", "Te1": "5 O (2 at 1.88, 1 at 1.89 and 2 at 1.93 Å) [TeO₅ trigonal bipyramid]", "Te2": "4 O (2 at 1.82 and 2 at 1.83 Å) [TeO₄ tetrahedron]", "O1": "1 Te at 1.89 Å and 4 Rb (2 at 2.76 and 2 at 2.96 Å)", "O2 and O5": "1 Te at 1.88 to 1.93 Å and 5 Rb at 2.73 to 3.29 Å", "O3 and O4": "1 Te at 1.82 to 1.83 Å and 5 Rb at 2.84 to 3.71 Å"}, "shortest_distances_of_other_pairs_Å": {"Rb–Te": 3.55, "Rb–Rb": 3.67}, "lowest_mixture_of_other_formulas": [{"formula": "Rb4TeO5", "space_group": "P-1", "share_of_atoms": 0.588, "formation_energy_eV_per_atom": -1.56, "structure_is_by_analogy": true}, {"formula": "Rb2TeO4", "space_group": "P4_122", "share_of_atoms": 0.412, "formation_energy_eV_per_atom": -1.517, "structure_is_by_analogy": true}], "energy_above_that_mixture_meV_per_atom": -17}, "notes_on_the_results": {"notes": ["The relaxed crystal is itself among the listed phases, one from the Materials Project, and the Materials Project or the COD lists a sample in its space group.", "No moments survive from a start with parallel spins.", "The band gap is direct, at Γ."]}, "run_times": {"relaxation_and_ground_state": ["The learned potential PET-MAD, first guess at the structure, which DFT may not use (34 atoms): 11 s on 4 vCPUs (AMD EPYC).", "r²SCAN single point, 2 runs (34 atoms): 19 s (18 k-points, spin-polarised) and 19 s (60 k-points) on 16 vCPUs (AMD EPYC).", "r²SCAN single point (34 atoms, 12 k-points): 21 s on 4 vCPUs (AMD EPYC).", "r²SCAN relaxation (34 atoms, 18 k-points, 5 steps): 20 s on 16 vCPUs (AMD EPYC).", "r²SCAN single point with band energies, 2 runs (34 atoms, 18 k-points): 10 s (bands at 5 k-points) and 30 s (bands at 58 k-points) on 16 vCPUs (AMD EPYC).", "r²SCAN+SOC single point with band energies (34 atoms, 12 k-points, bands at 10 k-points): 25 s on 16 vCPUs (AMD EPYC).", "Together these used 35 vCPU-minutes."]}}